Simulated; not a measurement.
{"formula": "C16H26Co2O4P2", "space_group": "P-1", "property": "band gap", "method": {"name": "HSE06, without phonons or spin–orbit coupling, but for the values that name the coupling", "program": "dft", "known_error": "In our tests on crystals of molecules or rare-gas atoms, HSE06's gap was 2 to 4.6 eV narrower than our G₀W₀'s and 3.8 narrower than one measured band gap, though 0.3 above one edge of absorption."}, "notes": ["If this gap lies between the filled and the empty d levels of Co, HSE06 may overstate it, since in pyrite it sets such levels over 1 eV farther apart than GW does (Zhang and Jiang, 2021, Front. Chem. 9, 747972).", "Coordinates of k are in the reciprocal axes of the conventional cell."], "structure": {"cell": {"a": 6.708, "b": 8.486, "c": 8.972, "alpha": 87.51, "beta": 75.56, "gamma": 84.92}, "sites": [["Co", "2i", 0.2123, 0.1389, 0.1812], ["H", "2i", 0.0145, 0.4904, 0.3574], ["H", "2i", 0.1523, 0.8445, 0.1512], ["H", "2i", 0.1777, 0.5569, 0.1854], ["H", "2i", 0.1739, 0.9382, 0.9619], ["H", "2i", 0.189, 0.2536, 0.5552], ["H", "2i", 0.2316, 0.5948, 0.3647], ["H", "2i", 0.2974, 0.7198, 0.8031], ["H", "2i", 0.3774, 0.9003, 0.3084], ["H", "2i", 0.3763, 0.5209, 0.7487], ["H", "2i", 0.3987, 0.375, 0.5326], ["H", "2i", 0.4054, 0.5889, 0.9254], ["H", "2i", 0.4067, 0.9769, 0.7624], ["H", "2i", 0.4454, 0.1708, 0.4883], ["C", "2i", 0.0073, 0.8882, 0.6712], ["C", "2i", 0.1641, 0.2585, 0.0304], ["C", "2i", 0.1747, 0.5091, 0.3007], ["C", "2i", 0.223, 0.9325, 0.0683], ["C", "2i", 0.3419, 0.2765, 0.4848], ["C", "2i", 0.4132, 0.6219, 0.8054], ["C", "2i", 0.4246, 0.9735, 0.0696], ["C", "2i", 0.4527, 0.9816, 0.2202], ["P", "2i", 0.3295, 0.3206, 0.287], ["O", "2i", 0.1264, 0.3339, 0.9289], ["O", "2i", 0.1633, 0.8956, 0.5803]], "relaxed_in": "r²SCAN+rVV10", "starting_structure": "a measured one from the Crystallography Open Database"}, "values": {"band_gap_eV": 4.19, "gap_type": "direct", "valence_top_at": "zone-boundary point k = (0.5, 0, 0.5)", "conduction_bottom_at": "zone-boundary point k = (0.5, 0, 0.5)", "least_direct_gap_eV": 4.19, "band_gap_with_spin_orbit_eV": 4.19}, "ground_state": {"method": "r²SCAN+rVV10", "program": "dft", "energy_above_hull_meV_per_atom": 198, "band_gap_eV": 2.98, "magnetic_order": "none"}, "notes_on_the_results": {"notes": ["The valence bands are as high at the zone-boundary point k = (0.5, 0, 0), to within 0.01 eV.", "The conduction bands are as low at the zone-boundary point k = (0, 0, 0.5), to within 0.01 eV.", "Spin–orbit coupling doesn't change the gap in r²SCAN on this structure, and so is taken not to change HSE06's.", "The remaining notes are on the crystal's structure and ground state.", "Its volume ends 5% smaller than in the measured structure from which it began. The calculation leaves out thermal and zero-point expansion."]}, "run_times": {"this_property": ["HSE06 single point with band energies (50 atoms, 24 k-points, bands at 4 k-points): 46 s on 32 vCPUs (Intel Xeon).", "r²SCAN single point, 2 runs (50 atoms): 8 s (24 k-points) and 29 s (90 k-points) on 16 vCPUs (Intel Xeon).", "r²SCAN single point with band energies, 3 runs (50 atoms, 24 k-points): from 7 s (bands at 15 k-points) to 23 s (bands at 108 k-points) on 16 vCPUs, summing to 42 s.", "r²SCAN+SOC single point with band energies (50 atoms, 24 k-points, with a search for the band edges over many further k-points): 29 s on 16 vCPUs (Intel Xeon).", "Together these used 53 vCPU-minutes.", "Of these, the runs added for a study of the band edges with spin–orbit coupling (methods run: r²SCAN, r²SCAN+SOC) used 29 vCPU-minutes.", "A calculation may also rest on runs that weren't added for it."]}}